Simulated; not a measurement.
{"material": "amorphous SiO₂/largely crystalline HfO₂ with an oxide layer of 50% Mg and 50% Y", "family": "dipole layers between amorphous silica and largely crystalline hafnia", "design": {"dopant": "Mg", "codopant": "Y", "share": 50}, "added_cations_1e14_per_cm2": {"Mg": 3.63, "Y": 3.63}, "method": "Learned potentials made this structure. NEP89 quenched the two films, and PET-MAD relaxed them, and then, with every mass set to 25 u, melted the middle of the stack at 5000 K, held it at 3200 K for 4.5 ps, cooled it to 1400 K in 9 ps and then to 100 K, and relaxed it. r²SCAN at 500 eV (PAW, Γ point, dipole correction) then relaxed it for up to 12 steps, towards 0.12 eV/Å. Atoms tagged 0 stayed where the potentials put them, and those tagged 2 moved as one body. The undoped stacks' and crystalline oxides' values were calculated beforehand in the DFT code, with the same PAW files. A threshold shift is the vacuum step of a blank, which is the same stack with a layer of HfO₂, less this stack's.", "check_against_measurements": "This method missed its check: for six elements, differences between mean shifts were 0.32 V off, where 0.25 was allowed and predicting no change gives 0.44. That supports a large change's direction, and not its size. The other quantities are unchecked. Measured with Y alone, in other stacks: −0.14 V for 0.1 nm of its oxide, and −0.22 V for 0.7 nm (Zheng et al., IEEE Transactions on Electron Devices, 2022).", "limits": "There is no silicon channel, gate metal or fixed charge, and the layer was put at the interface by hand. The potentials have no explicit long-range electrostatics. PET-MAD's energies favour large dipoles more than r²SCAN's do, so it probably exaggerates differences between layers. The slab's free faces can set its gap. The melt's height is fixed by an assumed volume for each oxide, which the added thickness mostly repeats.", "note": "This is one small glass. Its step scatters from glass to glass by 0.6 to 1.2 V, depending on the layer, so only the mean of many is a prediction. A state's shares are as the DFT code divides it among the atoms, and another division would give other shares.", "zero_of_the_shifts": "The blank only adds HfO₂ to HfO₂, which should shift nothing, yet its vacuum step lies 0.26 ± 0.05 V from that of the stack with no layer, for an unknown cause. So the zero of these shifts is unsure by about that much, and those from the blank were mostly more negative than the measured ones.", "threshold_shift_of_all_cells_V": {"mean": -0.422, "standard_error": 0.072, "cells": 128, "mean_from_the_stack_with_no_layer": -0.158}, "r2SCAN": {"vacuum_step_hafnia_less_silica_eV": -0.769, "slab_gap_eV": 4.361, "highest_filled_state_shares": {"Si": 0.02, "O": 0.95, "Hf": 0.01, "Y": 0.01, "Mg": 0.0}, "lowest_empty_state_shares": {"Si": 0.0, "O": 0.4, "Hf": 0.6, "Y": 0.0, "Mg": 0.0}, "threshold_shift_V": -0.74, "largest_force_left_eV_per_angstrom": 0.099, "dopants": {"Mg": {"effective_coordination_number": 4.27, "oxygen_bond_angstrom": 2.06, "share_of_its_oxygens_on_Si": 0.71, "share_of_its_oxygens_on_Hf": 0.36}, "Y": {"effective_coordination_number": 5.37, "oxygen_bond_angstrom": 2.274, "share_of_its_oxygens_on_Si": 0.52, "share_of_its_oxygens_on_Hf": 0.57}}, "Si_O_Si_bridges": 40, "oxygens_on_one_Si": 16, "O_O_bonds": 0}, "structure_from_the_learned_potentials": {"cell_angstrom": [10.5, 10.5, 29.0], "elements": "Si O O O O O O Si O Si O O Si O Si Si O O O O O O O Si O Si Si Si O Si O O Si O Si O O O Si Si O O O O O O Si Si O O O O O O Si Si O O O O O Si Si O O O O Si O Si O Si O Hf Hf O Hf Hf Hf O O Hf Hf O O Hf Hf O Hf O O O O O O O Hf O Hf Hf O O O Hf O O O O O O Hf O O Hf O O O Hf O O O Hf O O O Hf O Hf O O O O O O O Hf Hf O Hf Hf O O O O O O O Y O Mg O Y O Mg O Mg Y Y O O O Mg", "tags": "000101010101000101100110101010011100000101101001111000110010110010111110122221212221221211212122211112212211221111111222222112211121212112212111111111111111111111", "positions_angstrom": [[4.192, 7.309, 6.387], [10.113, 2.678, 7.063], [5.676, 0.878, 5.265], [4.411, 4.955, 12.157], [7.445, 2.252, 6.771], [7.089, 7.583, 13.135], [2.158, 2.069, 6.542], [7.62, 6.104, 13.547], [2.629, 6.923, 6.16], [5.544, 1.608, 12.866], [1.363, 6.406, 8.488], [2.426, 5.414, 10.664], [7.486, 5.762, 8.722], [6.693, 7.176, 8.608], [5.198, 10.013, 6.084], [8.77, 0.245, 9.847], [8.448, 8.192, 6.521], [7.795, 5.386, 10.246], [2.377, 8.168, 13.953], [10.499, 6.681, 6.12], [5.989, 3.708, 5.397], [3.794, 3.279, 10.167], [1.611, 7.885, 10.83], [3.377, 1.341, 7.337], [1.6, 2.006, 11.039], [1.363, 6.176, 6.86], [0.533, 0.922, 11.552], [5.959, 2.256, 6.147], [9.0, 10.223, 13.878], [1.162, 3.162, 7.223], [6.44, 9.789, 7.105], [8.745, 5.502, 12.57], [1.347, 6.455, 10.108], [10.317, 0.065, 10.308], [8.837, 1.728, 7.368], [5.156, 6.067, 6.028], [8.263, 9.516, 8.924], [6.666, 4.734, 7.767], [5.213, 7.354, 9.225], [2.653, 0.383, 16.71], [4.788, 8.552, 5.481], [7.057, 1.256, 13.413], [4.828, 5.8, 9.69], [4.737, 2.256, 7.247], [7.923, 0.023, 11.282], [1.644, 3.34, 8.779], [6.424, 5.077, 6.173], [8.425, 0.711, 12.78], [9.724, 1.612, 12.287], [5.981, 2.866, 11.82], [4.876, 2.761, 13.899], [8.926, 6.031, 8.038], [8.643, 1.626, 8.975], [3.774, 10.405, 6.753], [5.417, 3.966, 12.911], [8.997, 6.13, 11.094], [4.245, 7.67, 7.985], [7.83, 5.786, 5.673], [5.22, 8.318, 10.524], [1.404, 4.589, 6.537], [10.239, 7.96, 13.651], [0.965, 7.838, 14.697], [8.938, 6.659, 6.528], [8.978, 0.225, 6.756], [1.276, 10.237, 12.322], [2.813, 1.052, 8.835], [10.456, 5.76, 10.578], [2.499, 2.397, 9.758], [4.662, 0.343, 12.475], [3.907, 4.853, 10.617], [8.857, 7.744, 11.066], [8.029, 9.513, 7.313], [4.265, 9.686, 19.962], [9.574, 1.555, 23.308], [4.326, 9.389, 22.207], [0.827, 7.95, 23.732], [6.075, 1.554, 23.309], [7.791, 3.198, 18.272], [9.574, 6.805, 23.307], [4.309, 1.713, 20.011], [2.576, 8.272, 21.915], [7.824, 9.392, 22.21], [2.576, 6.802, 23.304], [7.77, 6.993, 19.737], [0.822, 5.509, 23.674], [0.825, 4.138, 22.206], [0.686, 3.224, 18.245], [7.82, 5.511, 23.681], [2.601, 0.473, 19.686], [9.702, 9.751, 18.135], [7.826, 2.704, 23.734], [6.198, 9.732, 18.128], [6.075, 3.024, 21.919], [0.862, 9.617, 20.086], [7.826, 7.953, 23.735], [4.324, 7.95, 23.733], [7.824, 4.141, 22.208], [2.267, 9.789, 18.002], [0.733, 8.318, 18.241], [6.148, 0.538, 19.617], [7.892, 9.675, 20.025], [2.575, 3.022, 21.914], [4.323, 2.701, 23.733], [7.827, 8.485, 18.106], [7.82, 0.262, 23.683], [9.563, 0.302, 21.723], [0.902, 1.671, 19.612], [4.284, 6.932, 19.552], [0.828, 2.7, 23.732], [2.571, 0.298, 21.722], [2.583, 5.811, 19.627], [9.568, 7.125, 17.92], [2.355, 6.948, 17.686], [4.384, 3.061, 18.575], [0.84, 3.988, 16.372], [2.667, 4.322, 18.149], [8.173, 6.301, 15.062], [0.826, 9.388, 22.206], [9.574, 8.276, 21.919], [6.07, 0.301, 21.723], [0.822, 0.259, 23.676], [4.325, 4.139, 22.206], [2.572, 5.547, 21.721], [0.849, 4.39, 20.02], [4.295, 4.425, 20.124], [6.075, 6.802, 23.308], [6.069, 5.55, 21.721], [9.511, 5.889, 19.634], [2.986, 1.666, 17.784], [0.843, 6.942, 19.784], [4.326, 0.259, 23.678], [9.582, 4.485, 18.199], [6.076, 8.275, 21.919], [7.891, 1.696, 19.804], [9.563, 5.551, 21.722], [6.046, 5.92, 19.594], [9.589, 0.586, 19.633], [9.575, 3.026, 21.919], [2.575, 1.552, 23.306], [2.33, 5.385, 16.324], [4.325, 5.508, 23.677], [9.522, 1.907, 17.816], [7.77, 4.44, 20.0], [4.125, 5.217, 15.687], [0.62, 8.72, 16.063], [6.233, 7.106, 17.636], [1.337, 0.858, 15.956], [3.184, 9.139, 12.254], [3.914, 10.086, 16.187], [8.461, 8.367, 14.495], [7.861, 3.956, 16.41], [9.796, 0.134, 16.06], [6.054, 2.004, 18.105], [0.051, 8.592, 11.843], [0.899, 6.29, 15.252], [7.039, 8.514, 11.358], [4.388, 8.579, 17.869], [6.243, 5.392, 16.133], [5.892, 4.497, 18.139], [8.151, 9.082, 16.237], [6.429, 4.968, 13.728], [9.582, 5.14, 16.137]]}, "structure_after_r2SCAN": {"cell_angstrom": [10.5, 10.5, 29.0], "elements": "Si O O O O O O Si O Si O O Si O Si Si O O O O O O O Si O Si Si Si O Si O O Si O Si O O O Si Si O O O O O O Si Si O O O O O O Si Si O O O O O Si Si O O O O Si O Si O Si O Hf Hf O Hf Hf Hf O O Hf Hf O O Hf Hf O Hf O O O O O O O Hf O Hf Hf O O O Hf O O O O O O Hf O O Hf O O O Hf O O O Hf O O O Hf O Hf O O O O O O O Hf Hf O Hf Hf O O O O O O O Y O Mg O Y O Mg O Mg Y Y O O O Mg", "tags": "000101010101000101100110101010011100000101101001111000110010110010111110122221212221221211212122211112212211221111111222222112211121212112212111111111111111111111", "positions_angstrom": [[4.192, 7.309, 6.387], [10.113, 2.678, 7.063], [5.676, 0.878, 5.265], [4.553, 4.758, 12.12], [7.445, 2.252, 6.771], [7.205, 7.289, 13.106], [2.158, 2.069, 6.542], [7.772, 5.812, 13.472], [2.629, 6.923, 6.16], [5.708, 1.366, 12.882], [1.363, 6.406, 8.488], [2.493, 5.369, 10.692], [7.486, 5.762, 8.722], [6.693, 7.176, 8.608], [5.198, 10.013, 6.084], [8.803, 0.239, 9.837], [8.448, 8.192, 6.521], [7.805, 5.369, 10.234], [2.582, 7.878, 13.802], [10.499, 6.681, 6.12], [5.989, 3.708, 5.397], [3.836, 3.241, 10.107], [1.647, 7.814, 10.81], [3.377, 1.341, 7.337], [1.65, 1.984, 11.055], [1.363, 6.176, 6.86], [0.616, 0.849, 11.544], [5.959, 2.256, 6.147], [9.157, 9.891, 13.703], [1.162, 3.162, 7.223], [6.44, 9.789, 7.105], [8.905, 5.291, 12.47], [1.398, 6.385, 10.102], [10.364, 0.097, 10.26], [8.837, 1.728, 7.368], [5.156, 6.067, 6.028], [8.263, 9.516, 8.924], [6.666, 4.734, 7.767], [5.213, 7.354, 9.225], [3.04, -0.053, 16.567], [4.788, 8.552, 5.481], [7.213, 1.072, 13.493], [4.848, 5.794, 9.694], [4.737, 2.256, 7.247], [7.992, -0.031, 11.272], [1.644, 3.34, 8.779], [6.424, 5.077, 6.173], [8.549, 0.539, 12.786], [9.831, 1.492, 12.363], [6.088, 2.587, 11.779], [4.984, 2.526, 13.861], [8.926, 6.031, 8.038], [8.643, 1.626, 8.975], [3.774, 10.405, 6.753], [5.526, 3.712, 12.846], [9.074, 6.044, 11.048], [4.245, 7.67, 7.985], [7.83, 5.786, 5.673], [5.235, 8.282, 10.546], [1.404, 4.589, 6.537], [10.446, 7.645, 13.622], [1.224, 7.463, 14.592], [8.938, 6.659, 6.528], [8.978, 0.225, 6.756], [1.38, 10.138, 12.253], [2.813, 1.052, 8.835], [10.511, 5.654, 10.5], [2.506, 2.392, 9.752], [4.877, 0.075, 12.484], [3.969, 4.792, 10.607], [8.939, 7.662, 11.08], [8.029, 9.513, 7.313], [4.624, 9.295, 19.827], [9.941, 1.175, 23.172], [4.693, 9.008, 22.072], [1.194, 7.569, 23.596], [6.442, 1.173, 23.173], [8.146, 2.802, 18.139], [9.941, 6.424, 23.171], [4.668, 1.332, 19.878], [2.943, 7.891, 21.779], [8.191, 9.011, 22.075], [2.942, 6.421, 23.168], [8.123, 6.601, 19.638], [1.189, 5.128, 23.538], [1.192, 3.757, 22.07], [1.026, 2.843, 18.102], [8.187, 5.131, 23.545], [2.972, 0.073, 19.547], [10.078, 9.374, 18.01], [8.193, 2.323, 23.599], [6.545, 9.323, 18.022], [6.442, 2.643, 21.783], [1.233, 9.235, 19.952], [8.193, 7.572, 23.599], [4.691, 7.569, 23.597], [8.19, 3.761, 22.073], [2.64, 9.378, 17.864], [1.094, 7.923, 18.129], [6.504, 0.151, 19.481], [8.27, 9.292, 19.89], [2.942, 2.641, 21.778], [4.69, 2.32, 23.597], [8.195, 8.104, 18.014], [8.187, -0.118, 23.547], [9.93, -0.078, 21.588], [1.284, 1.282, 19.442], [4.639, 6.527, 19.413], [1.194, 2.319, 23.596], [2.938, -0.083, 21.586], [2.941, 5.403, 19.489], [9.916, 6.759, 17.828], [2.688, 6.528, 17.554], [4.738, 2.656, 18.432], [1.169, 3.57, 16.217], [3.009, 3.905, 17.998], [8.392, 5.958, 14.965], [1.192, 9.007, 22.071], [9.941, 7.896, 21.784], [6.437, -0.08, 21.587], [1.189, -0.122, 23.54], [4.692, 3.758, 22.07], [2.939, 5.167, 21.586], [1.201, 3.997, 19.879], [4.65, 4.029, 19.98], [6.442, 6.421, 23.172], [6.436, 5.17, 21.585], [9.87, 5.498, 19.509], [3.399, 1.227, 17.624], [1.211, 6.545, 19.667], [4.692, -0.122, 23.543], [9.931, 4.11, 18.054], [6.443, 7.894, 21.784], [8.261, 1.309, 19.659], [9.93, 5.171, 21.586], [6.41, 5.523, 19.469], [9.966, 0.204, 19.501], [9.942, 2.645, 21.784], [2.942, 1.172, 23.17], [2.644, 4.988, 16.182], [4.692, 5.127, 23.542], [9.883, 1.517, 17.671], [8.137, 4.047, 19.866], [4.45, 4.892, 15.573], [0.95, 8.309, 15.983], [6.607, 6.697, 17.53], [1.726, 0.421, 15.808], [3.306, 8.99, 12.178], [4.294, 9.634, 16.042], [8.653, 8.044, 14.411], [8.21, 3.545, 16.258], [10.167, -0.255, 15.944], [6.416, 1.599, 17.97], [0.132, 8.5, 11.896], [1.217, 5.897, 15.091], [7.091, 8.399, 11.41], [4.756, 8.156, 17.744], [6.564, 4.983, 16.036], [6.263, 4.082, 18.019], [8.497, 8.746, 16.154], [6.622, 4.644, 13.63], [9.898, 4.701, 15.953]]}, "run_times": ["melt and quench of 2 cells with the learned potential PET-MAD, 64 runs (162 atoms): 3,751 to 5,517 s each on 4 vCPUs (AMD EPYC).", "r²SCAN relaxation, 128 runs (162 atoms): 134 to 1,151 s each on 16 vCPUs (AMD EPYC, Intel Xeon).", "HSE06 single point, 4 runs (162 atoms): 426 to 586 s each on 16 vCPUs (AMD EPYC)."]}